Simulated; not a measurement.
{"formula": "Ta2V4C3P3", "space_group": "C2/c", "property": "electric field gradients and quadrupole couplings", "method": {"name": "r²SCAN", "program": "dft", "known_error": "In our tests on 74 crystals, 83 quadrupole couplings of various elements lay typically 10% from the measured ones, and within 25% four times in five, though small ones can be far off."}, "notes": ["The gradients are for atoms at rest. Vzz is the tensor's principal value of largest size. A coupling is the size of eQVzz/h, for the isotope's tabulated quadrupole moment Q (Stone, IAEA, INDC(NDS)-0833, 2021). A site's number counts its element's sites in the structure's order.", "Spin–orbit coupling is left out, which can move the gradients at and beside Ta. In our tests it moved some heavy elements' by next to nothing, and Bi's in Bi₂Se₃ by over half."], "caution": "Some of these results are doubtful; see the notes after them.", "values": {"sites": {"Ta": {"Vzz_1e21_V_per_m2": -4.13, "asymmetry": 0.26, "isotope": "181Ta", "quadrupole_coupling_size_MHz": 316, "highest_NQR_line_MHz": 67.3}, "V1": {"Vzz_1e21_V_per_m2": 1.1, "asymmetry": 0.57, "Vzz_axis": "at 61° to its shortest bond (to C)", "isotope": "51V", "quadrupole_coupling_size_MHz": 1.39, "highest_NQR_line_MHz": 0.287}, "V2": {"Vzz_1e21_V_per_m2": 1.11, "asymmetry": 0.57, "Vzz_axis": "at 61° to its shortest bond (to C)", "isotope": "51V", "quadrupole_coupling_size_MHz": 1.4, "highest_NQR_line_MHz": 0.289}, "C1": {"Vzz_1e21_V_per_m2": -0.73, "asymmetry": 0.76}, "C2": {"Vzz_1e21_V_per_m2": 0.54, "asymmetry": 0.2}, "P1": {"Vzz_1e21_V_per_m2": -2.57, "asymmetry": 1.0}, "P2": {"Vzz_1e21_V_per_m2": -2.63, "asymmetry": 0.97}}}, "structure": {"cell": {"a": 9.453, "b": 5.458, "c": 11.514, "beta": 105.85}, "sites": [["Ta", "8f", 0.0504, 0.0844, 0.8969], ["V", "8f", 0.1155, 0.4213, 0.0961], ["V", "8f", 0.2158, 0.4139, 0.4037], ["C", "4c", 0.25, 0.25, 0], ["C", "8f", 0.0846, 0.2538, 0.5], ["P", "4e", 0, 0.5619, 0.25], ["P", "8f", 0.1774, 0.0944, 0.2501]], "relaxed_in": "r²SCAN", "starting_structure": "a calculated one from the Open Quantum Materials Database"}, "ground_state": {"method": "r²SCAN", "program": "dft", "energy_above_hull_meV_per_atom": 23, "magnetic_order": "none"}, "notes_on_the_results": {"notes": ["By Löwdin's projections, V1's d orbitals hold 3.93 electrons, and dxy + dx²−y² − (dxz + dyz)/2 − dz² is +0.07, with z along the axis of Vzz; V2's d orbitals hold 3.93 electrons, and dxy + dx²−y² − (dxz + dyz)/2 − dz² is +0.07, with z along the axis of Vzz. These counts move charge from anions to cations, so they compare only between sites with like neighbours, and to about 0.03 electron. A positive imbalance makes Vzz more positive, but uneven p orbitals, which aren't counted, often outweigh it.", "At Ta, C1, C2, P1 and P2, a coarser mesh of k-points may change the gradient by up to a quarter, or by 0.04 × 10²¹ V/m² where it is small.", "Where the asymmetry is near 1, Vzz's sign and axis say little."]}, "run_times": {"this_property": ["r²SCAN single point with electric field gradients, 2 runs (24 atoms): 14 s (324 k-points) and 34 s (720 k-points) on 16 vCPUs (AMD EPYC).", "r²SCAN single point (24 atoms, 324 k-points): 28 s on 16 vCPUs (AMD EPYC).", "Together these used 20 vCPU-minutes."]}}